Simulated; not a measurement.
{"formula": "SrCa2SnS4", "space_group": "P2/m", "property": "refractive index and optical absorption", "method": {"name": "r²SCAN+rVV10 by independent particles, moved to HSE06's gap, without excitons, local fields, phonons or spin–orbit coupling", "program": "dft", "known_error": "In our tests on 54 crystals with direct gaps over 1.2 eV, it missed the refractive index measured below the gap by 3% on average, while Abbe numbers were about a quarter too high, and absorption near the edge was often only half the measured."}, "notes": ["The onsets share the error of HSE06's gap. In our tests on 150 semiconductors to which it gave 1 to 4 eV, HSE06 missed the measured gap by 0.3 eV on average, and was up to about 1 eV too narrow in ionic ones.", "Coordinates of k are in the reciprocal axes of the conventional cell.", "The remaining notes are on the crystal's structure and ground state.", "The gap in r²SCAN+rVV10 is typically 20 to 30% too narrow, by our tests."], "structure": {"cell": {"a": 7.083, "b": 4.096, "c": 7.151, "beta": 109.34}, "sites": [["Sr", "1a", 0, 0, 0], ["Ca", "1f", 0, 0.5, 0.5], ["Ca", "1g", 0.5, 0, 0.5], ["Sn", "1e", 0.5, 0.5, 0], ["S", "2m", 0.2481, 0, 0.7381], ["S", "2n", 0.2561, 0.5, 0.2628]], "relaxed_in": "r²SCAN+rVV10", "starting_structure": "a calculated one from the Alexandria database"}, "values": {"refractive_index_at_long_wavelengths": 2.47, "electronic_permittivity": 6.09, "refractive_index_at_589_nm": 2.65, "refractive_index_at_589_nm_by_polarisation": {"at 5° from a": 2.63, "along b": 2.65, "nearly perpendicular to the ab plane": 2.67}, "birefringence_at_long_wavelengths": 0.034, "birefringence_at_589_nm": 0.042, "abbe_number": null, "onset_of_direct_absorption_at_1_per_μm_eV": 2.8, "onset_above_band_gap_eV": 0.25, "onset_of_direct_absorption_at_10_per_μm_eV": 3.43, "direct_absorption_at_589_nm_per_μm": 0, "efficiency_of_an_ideal_solar_cell_0.5_μm_thick_by_direct_absorption_percent": 6.6}, "ground_state": {"method": "r²SCAN+rVV10", "program": "dft", "energy_above_hull_meV_per_atom": 55, "magnetic_order": "none"}, "notes_on_the_results": {"notes": ["Every transition is moved up by 0.38 eV, which makes the least direct gap 2.69 eV, as in HSE06. The band gap in HSE06 is 2.54 eV, and without phonons nothing is absorbed between the two.", "The transition across r²SCAN+rVV10's least direct gap, at the zone-boundary point k = (0.5, 0, 0), is weak: its Kane energy 2|p|²/m is 0.75 eV, as a mean over polarisations. The first transition at that point whose mean Kane energy is 1 eV or more lies 1.02 eV higher.", "Some polarisation reaches 1 per μm at 2.73 eV, and at 3.06 eV all of them do, a spread of 0.33 eV. The first polarisation lies at 46° from a and the last along b, 90° apart.", "Up to 10 eV, the mean ε₂, smoothed, has a peak of 12 at 5.1 eV.", "The mean index rises by 0.1727 from 656 to 486 nm, for an Abbe number of 9.6, which doesn't count, since the crystal absorbs at or near those wavelengths.", "Sunlight (AM1.5G) offers 5.7 mA/cm² above the band gap of 2.54 eV, of which a film 500 nm thick on a mirror, with no reflection at its front, absorbs 3.2 by direct transitions. With only the radiative loss of a perfect absorber with that gap, a film's efficiency would be 6.6%."]}, "run_times": {"this_property": ["HSE06 single point with band energies (8 atoms, 54 k-points, bands at 7 k-points): 17 s on 16 vCPUs (AMD EPYC).", "r²SCAN+rVV10 single point with independent-particle optics, 2 runs (8 atoms, 100 k-points): 25 s (1 k-point for the optics, 30 empty bands) and 5.5 min (52 empty bands) on 4 vCPUs (AMD EPYC).", "Together these used 28 vCPU-minutes."]}}